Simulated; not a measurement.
{"material": "amorphous As₂₄Sn₁₅Ge₇Te₅₄", "family": "selector and phase-change alloys", "design": {"base": "Te", "second": "Ge", "second_percent": 7, "third": "Sn", "third_percent": 15, "fourth": "As", "fourth_percent": 24}, "nominal_atomic_percent": {"As": 24.0, "Ge": 7.0, "Sn": 15.0, "Te": 54.0}, "method": "One cell of this glass, which learned potentials quenched from the melt and DFT then relaxed. One cell's values scatter about the glass's. The melts were cooled under a load, which was chosen to bring six trial glasses near their measured densities. So fast a quench leaves more disorder than a real glass has, and the composition may really crystallise or unmix. The cells were relaxed in r²SCAN+rVV10 at one k-point, without spin, first by VASP and then more tightly by our DFT code, which moved this cell's atoms by up to 0.03 Å. The density, the neighbours, the spectrum and HSE06's levels are our DFT code's, of the cells as it left them. The moduli, the formation energy and any dielectric constant are VASP's, of the cells as VASP had left them. A cell counts as relaxed if no force is over 0.15 eV/Å. A learned potential proposes how the ions follow a strain or a field, and directions in which it slides are pinned. That can leave one cell's modulus a fifth too high. The moduli are Voigt's averages, an upper bound. Neighbours are counted within 0.4 Å of the sum of their covalent radii but not across four-membered rings, and their means are over the atoms. The mean bond length averages each kind of bond's median. The formation energy is from the elements' crystals and molecules, whose runs had their own cutoff and k-meshes, with no correction. The electrons' responses are plain r²SCAN's. The spectrum is our DFT code's, of independent electrons on a 2×2×2 mesh, with the empty bands raised by HSE06's shift. Tauc's line is fitted where α is 100,000 to 400,000 per cm. The index is at 1550 nm, from that spectrum alone. The index leaves out the defects' absorption, below the Tauc gap or under 0.25 eV in r²SCAN. A nearly gapless cell's index can be a fifth from the others'. In plain r²SCAN this cell's gap is 0.30 eV at Γ, but 0.07 eV on the spectrum's mesh, so a gap at Γ overstates its band gap.", "check_against_measurements": {"summary": "Against measurements on chalcogenide films and glasses, this method's mean error, and its root-mean-square error in a change, were: density 3% low and 4% (32 cases, and 1 with no value); Young's modulus 14% low and 20% (32 cases); index 7% high and 11% (18 cases); dielectric constant κ 4% high and 24% (8 cases, and 2 with no value); Tauc gap 22% low and 29% (27 cases). Over amorphous materials of all sorts, they were 1% high and 2% for 50 bond lengths, and 1% high and 13% for 53 coordination numbers. Between like materials the Tauc gap did no better than predicting no change. There were too few cases to judge dielectric constant κ. No formation energy or thermal conductivity was compared. The check didn't have our DFT code's relaxation, spectra and levels, so the errors with those are untested.", "properties": {"density": {"bar": "met", "least_change_taken_as_resolved": "10%"}, "Young's modulus": {"bar": "missed, with an error in a change of 20%, against a bar of 13% and 44% for predicting no change", "least_change_taken_as_resolved": "22%"}, "refractive index": {"bar": "missed, with an error in a change of 11%, against a bar of 3.5% and 22% for predicting no change", "least_change_taken_as_resolved": "13%"}, "mean bond length": {"bar": "missed, with an error in a change of 2.7% among films, against a bar of 2% and 22% for predicting no change", "least_change_taken_as_resolved": "4%"}, "mean coordination number": {"bar": "missed, with an error in a change of 13% (15% among films), against a bar of 10% and 69% for predicting no change", "least_change_taken_as_resolved": "17%"}}, "failed": {"Tauc gap, between like materials": "an error in a change of 29%, against a bar of 9% and 24% for predicting no change"}}, "atoms_in_the_cell": {"As": 24, "Ge": 7, "Sn": 15, "Te": 54}, "density_g_per_cm3": 5.563, "youngs_modulus_gpa": null, "mean_coordination": 2.74, "mean_bond_length_angstrom": 2.765, "formation_energy_ev_per_atom": 0.006, "refractive_index": 4.309, "tauc_gap_ev": 0.613, "bulk_modulus_gpa": null, "shear_modulus_gpa": null, "hse06_gap_between_levels_at_gamma_ev": 0.449, "failures": ["It gave no response to a field. As VASP had left it, its gap in r²SCAN is under 0.25 eV, which is too narrow for a finite field."], "structure_from_the_learned_potential": {"cubic_cell_side_angstrom": 14.756, "positions_angstrom": {"As": [[0.609, 7.993, 2.565], [13.235, 4.4, 5.653], [2.052, 2.548, 5.493], [1.278, 11.643, 4.342], [8.845, 12.943, 8.4], [5.561, 8.598, 1.844], [11.648, 12.357, 11.771], [9.097, 11.25, 10.156], [11.811, 8.428, 1.561], [6.395, 9.132, 12.138], [10.084, 0.793, 1.376], [6.114, 2.62, 8.698], [2.0, 12.908, 7.573], [10.589, 10.021, 8.542], [6.268, 7.225, 3.814], [7.608, 7.944, 0.563], [11.312, 2.267, 13.319], [13.808, 4.819, 8.046], [4.333, 7.958, 10.47], [9.073, 0.291, 9.67], [13.424, 9.359, 3.19], [14.202, 11.629, 2.628], [12.318, 0.766, 0.352], [9.071, 1.491, 13.99]], "Ge": [[6.882, 8.283, 8.436], [2.172, 4.322, 12.725], [4.276, 14.531, 2.65], [3.134, 8.959, 8.583], [13.079, 2.012, 6.208], [1.587, 5.545, 10.498], [12.374, 9.199, 12.587]], "Sn": [[3.121, 5.821, 6.926], [3.446, 7.716, 14.521], [2.586, 1.313, 10.495], [10.653, 11.433, 5.004], [2.493, 1.03, 14.165], [10.108, 7.319, 4.887], [9.907, 3.897, 7.69], [6.154, 11.95, 5.516], [13.392, 4.623, 0.441], [0.759, 12.451, 11.847], [10.992, 5.968, 10.71], [9.023, 13.028, 1.798], [5.81, 12.249, 14.513], [5.456, 4.02, 1.376], [10.412, 3.082, 2.88]], "Te": [[6.555, 10.775, 9.696], [8.509, 13.454, 4.631], [10.045, 8.086, 12.23], [0.051, 11.409, 6.676], [6.572, 0.17, 1.321], [8.137, 1.457, 7.459], [6.168, 6.554, 13.537], [0.408, 14.073, 9.339], [3.459, 13.862, 12.31], [2.049, 7.904, 11.817], [4.471, 14.385, 5.18], [7.148, 2.264, 3.088], [13.468, 5.16, 11.656], [10.48, 4.369, 14.653], [12.322, 6.153, 2.788], [1.72, 3.349, 7.993], [13.201, 10.39, 10.419], [4.247, 10.354, 13.047], [6.859, 14.545, 11.038], [12.699, 8.803, 5.605], [6.182, 11.039, 2.602], [7.995, 5.791, 2.458], [9.028, 4.081, 10.501], [8.677, 9.452, 6.655], [8.05, 10.407, 13.829], [13.358, 2.288, 2.239], [4.868, 8.69, 6.663], [3.047, 2.018, 2.078], [10.888, 1.005, 5.361], [2.98, 11.387, 9.514], [3.065, 12.448, 1.533], [11.644, 6.674, 8.087], [4.186, 5.662, 3.513], [13.173, 14.433, 11.948], [12.424, 13.298, 3.602], [7.488, 5.524, 6.631], [0.843, 9.46, 0.393], [0.785, 13.699, 0.58], [1.969, 5.183, 0.439], [4.868, 0.322, 8.745], [9.015, 13.824, 12.966], [12.075, 11.236, 14.165], [4.378, 2.893, 12.721], [2.332, 9.234, 4.073], [5.517, 3.625, 6.311], [0.361, 2.335, 12.911], [9.666, 9.397, 2.751], [0.733, 4.611, 4.429], [11.375, 12.505, 7.784], [0.344, 0.574, 5.423], [4.339, 5.504, 9.699], [12.726, 2.494, 8.793], [0.973, 7.68, 8.097], [14.091, 7.419, 13.557]]}}, "structure_relaxed_by_dft": {"cubic_cell_side_angstrom": 14.853, "positions_angstrom": {"As": [[0.818, 8.196, 2.69], [13.309, 4.342, 5.718], [2.04, 2.561, 5.55], [1.202, 12.005, 4.26], [8.804, 13.026, 8.4], [5.511, 8.643, 1.752], [11.796, 12.437, 11.815], [9.106, 11.422, 10.249], [12.001, 8.43, 1.645], [6.486, 9.267, 12.147], [10.117, 0.706, 1.422], [6.063, 2.646, 8.675], [1.972, 13.074, 7.592], [10.659, 10.092, 8.748], [6.196, 7.272, 3.756], [7.536, 7.868, 0.519], [11.28, 2.349, 13.495], [13.968, 4.71, 8.107], [4.295, 8.094, 10.49], [9.048, 0.256, 9.686], [13.597, 9.447, 3.257], [14.307, 11.709, 2.48], [12.358, 0.839, 0.401], [9.042, 1.512, 14.198]], "Ge": [[7.005, 7.711, 8.221], [2.084, 4.389, 12.831], [4.318, 14.649, 2.61], [3.202, 9.064, 8.497], [13.079, 1.937, 6.257], [1.591, 5.575, 10.566], [12.506, 9.23, 12.64]], "Sn": [[3.085, 5.904, 6.978], [3.423, 7.804, 14.401], [2.618, 1.342, 10.605], [10.717, 11.376, 5.109], [2.504, 1.165, 14.364], [10.289, 7.423, 5.121], [9.996, 3.963, 7.749], [6.193, 11.944, 5.375], [13.417, 4.632, 0.637], [0.77, 12.605, 11.974], [11.053, 6.026, 10.75], [9.806, 12.815, 1.794], [6.073, 12.385, 14.581], [5.747, 3.98, 1.45], [10.288, 2.906, 3.076]], "Te": [[6.695, 10.588, 9.807], [8.591, 13.345, 4.447], [10.13, 8.199, 12.186], [14.776, 11.75, 6.574], [6.561, 0.217, 1.297], [8.151, 1.524, 7.534], [6.064, 6.391, 13.801], [0.46, 14.223, 9.461], [3.43, 14.057, 12.511], [1.989, 7.995, 11.766], [4.527, 14.36, 5.138], [7.185, 2.127, 3.293], [13.586, 5.369, 11.786], [10.572, 4.444, 0.035], [12.439, 6.187, 2.928], [1.666, 3.38, 8.041], [13.346, 10.559, 10.516], [4.356, 10.456, 13.178], [6.855, 14.665, 11.115], [12.881, 8.805, 5.712], [6.274, 11.041, 2.491], [8.026, 5.846, 2.454], [9.024, 4.202, 10.5], [8.767, 9.465, 6.805], [8.155, 10.489, 13.836], [13.386, 2.291, 2.335], [4.966, 8.568, 6.607], [3.037, 2.047, 2.196], [10.905, 0.85, 5.437], [2.981, 11.487, 9.452], [3.112, 12.578, 1.441], [11.723, 6.677, 8.14], [4.221, 5.609, 3.44], [13.263, 14.532, 12.062], [12.394, 13.27, 3.467], [7.58, 5.537, 6.379], [1.069, 9.547, 0.441], [0.788, 13.823, 0.628], [1.754, 5.493, 0.368], [4.807, 0.351, 8.791], [8.923, 13.99, 13.093], [12.266, 11.29, 14.203], [4.344, 3.075, 13.027], [2.38, 9.632, 4.195], [5.459, 3.694, 6.271], [0.315, 2.397, 13.14], [9.849, 9.354, 2.832], [0.685, 4.571, 4.468], [11.367, 12.556, 7.93], [0.358, 0.574, 5.558], [4.4, 5.612, 9.73], [12.7, 2.475, 8.848], [1.005, 7.837, 8.006], [14.219, 7.503, 13.726]]}}, "structure_as_vasp_had_left_it": {"cubic_cell_side_angstrom": 14.857, "positions_angstrom": {"As": [[0.806, 8.185, 2.684], [13.312, 4.341, 5.719], [2.048, 2.557, 5.561], [1.21, 11.998, 4.261], [8.804, 13.032, 8.404], [5.498, 8.648, 1.76], [11.796, 12.442, 11.815], [9.109, 11.427, 10.256], [11.989, 8.426, 1.64], [6.479, 9.267, 12.154], [10.121, 0.694, 1.419], [6.063, 2.659, 8.673], [1.97, 13.089, 7.588], [10.673, 10.101, 8.753], [6.193, 7.275, 3.766], [7.526, 7.876, 0.522], [11.285, 2.347, 13.493], [13.968, 4.71, 8.112], [4.298, 8.108, 10.493], [9.05, 0.261, 9.692], [13.593, 9.45, 3.249], [14.317, 11.715, 2.473], [12.367, 0.835, 0.398], [9.047, 1.503, 14.198]], "Ge": [[7.009, 7.708, 8.222], [2.092, 4.389, 12.831], [4.32, 14.658, 2.622], [3.2, 9.071, 8.497], [13.08, 1.933, 6.26], [1.595, 5.579, 10.563], [12.51, 9.231, 12.645]], "Sn": [[3.091, 5.898, 6.982], [3.427, 7.809, 14.413], [2.613, 1.35, 10.62], [10.718, 11.375, 5.113], [2.513, 1.164, 14.374], [10.286, 7.423, 5.133], [10.001, 3.964, 7.753], [6.208, 11.945, 5.398], [13.421, 4.637, 0.631], [0.776, 12.604, 11.972], [11.059, 6.028, 10.753], [9.834, 12.796, 1.79], [6.076, 12.393, 14.59], [5.745, 3.988, 1.438], [10.295, 2.912, 3.053]], "Te": [[6.696, 10.593, 9.807], [8.595, 13.348, 4.436], [10.13, 8.205, 12.184], [14.779, 11.75, 6.579], [6.55, 0.226, 1.282], [8.155, 1.528, 7.532], [6.065, 6.401, 13.788], [0.452, 14.232, 9.465], [3.437, 14.057, 12.516], [1.991, 8.001, 11.773], [4.541, 14.37, 5.153], [7.19, 2.139, 3.276], [13.594, 5.359, 11.783], [10.566, 4.44, 0.036], [12.43, 6.184, 2.933], [1.668, 3.377, 8.057], [13.356, 10.562, 10.519], [4.35, 10.465, 13.186], [6.844, 14.664, 11.109], [12.882, 8.818, 5.712], [6.268, 11.048, 2.503], [8.018, 5.845, 2.454], [9.022, 4.208, 10.507], [8.772, 9.477, 6.807], [8.155, 10.487, 13.853], [13.396, 2.292, 2.333], [4.967, 8.57, 6.602], [3.036, 2.056, 2.206], [10.903, 0.847, 5.435], [2.988, 11.501, 9.452], [3.12, 12.575, 1.453], [11.728, 6.681, 8.139], [4.217, 5.611, 3.442], [13.266, 14.538, 12.067], [12.405, 13.277, 3.477], [7.593, 5.539, 6.37], [1.055, 9.549, 0.437], [0.793, 13.825, 0.626], [1.749, 5.49, 0.371], [4.809, 0.358, 8.798], [8.926, 13.983, 13.089], [12.269, 11.294, 14.209], [4.354, 3.071, 13.027], [2.375, 9.614, 4.195], [5.457, 3.694, 6.258], [0.321, 2.39, 13.14], [9.841, 9.358, 2.838], [0.693, 4.574, 4.477], [11.372, 12.568, 7.929], [0.361, 0.568, 5.558], [4.418, 5.62, 9.737], [12.697, 2.471, 8.855], [1.001, 7.836, 8.012], [14.228, 7.5, 13.73]]}}, "notes_on_the_results": {"why_null": "Values of youngs_modulus_gpa, bulk_modulus_gpa and shear_modulus_gpa that aren't known to be sound are left out."}, "run_times": ["melt and quench on a learned NEP in LAMMPS, and an anneal on PET-MAD-S 1.6, 6 runs (100 atoms): 681 to 768 s each on 4 vCPUs (Intel Xeon).", "r²SCAN+rVV10 relaxation in our DFT code, 6 runs (100 atoms): 59 to 216 s each on 8 vCPUs (AMD EPYC).", "r²SCAN optical spectrum and HSE06 levels in our DFT code, 6 runs (100 atoms): 113 to 172 s each on 16 vCPUs (AMD EPYC)."]}